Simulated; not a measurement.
{"formula": "Sc2(CN2)3", "space_group": "R-3c", "property": "orbital make-up of the electronic states", "method": {"name": "r²SCAN, with Löwdin's projections of the states", "program": "our DFT code", "known_error": "In our tests on 61 crystals, our DFT code and VASP agreed within 0.05 eV on a centre and 1 point on a share nine times in ten, but another choice of orbitals often changes a share by 10 to 60% of itself, and typically moves a centre by 0.1 eV, or by 0.3 for an early metal's d and 0.7 for a metal's p."}, "notes": ["Our DFT code projects the states on free atoms' orbitals, made orthogonal by Löwdin's method, and our own script averages over energy, so counts and shares are approximate.", "A shell's centre is the mean energy of the middle 80% of its filled states, over all its element's atoms, and its marks are the means around their 10% and 90% points. Its count includes its share of the bonds, so a formally empty shell has one too.", "What a shell has below the lowest energy that is counted, as in the 2s bands of N, O and F, is left out, so its count can be short.", "Energies are from the valence-band top, and states are counted down to −12 eV. A shell may have gaps between its marks, so its centre is a mean and needn't be a level. Weight in a distant band can pull a mark far out, and the centre too.", "The shares of the highest filled and the lowest empty state are means over any states that are degenerate with them. Those within 0.3 eV can differ, since a flatter band nearby can outweigh that state.", "The rest of the states lies in shells that aren't named, such as most elements' outer s, or in no orbital, as between the atoms. Most metals' empty p shells aren't projected on, so their neighbours' counts and shares take in part of that weight.", "The d shell of Sc is wide enough to take in part of the neighbours' states, so its weight in the filled states can be too high.", "The remaining notes are on the crystal's structure and ground state.", "The gap in r²SCAN is typically 20 to 30% too narrow, by our tests."], "structure": {"cell": {"a": 5.959, "c": 28.959}, "sites": [["Sc", "12c", 0, 0, 0.1649], ["C", "18e", 0.3026, 0, 0.25], ["N", "36f", 0.0011, 0.4022, 0.957]], "relaxed_in": "r²SCAN", "starting_structure": "a calculated one from the Materials Project"}, "values": {"filled_shells": {"Sc 3d": {"electrons_per_atom": 1.3, "centre_eV": -3.29, "lower_mark_eV": -6.1, "upper_mark_eV": -0.5}, "C 2p": {"electrons_per_atom": 1.9, "centre_eV": -4.47, "lower_mark_eV": -5.5, "upper_mark_eV": -3.7}, "N 2p": {"electrons_per_atom": 4.0, "centre_eV": -3.08, "lower_mark_eV": -6.1, "upper_mark_eV": -0.3}}, "shares_within_0.3_eV_of_the_valence_band_top_percent": {"N 2p": 92, "Sc 3d": 5, "C 2p": 1, "the rest": 2}, "shares_within_0.3_eV_of_the_conduction_band_bottom_percent": {"Sc 3d": 74, "C 2p": 18, "N 2p": 5, "the rest": 3}, "shares_of_the_highest_filled_state_percent": {"N 2p": 96, "Sc 3d": 2, "the rest": 2}, "shares_of_the_lowest_empty_state_percent": {"Sc 3d": 77, "C 2p": 17, "N 2p": 3, "the rest": 3}}, "ground_state": {"method": "r²SCAN", "program": "our DFT code", "energy_above_hull_meV_per_atom": 0, "magnetic_order": "none"}, "run_times": {"this_property": ["Our DFT code, r²SCAN single point with density of states (22 atoms, 5×5×5 k-mesh, 11×11×11 k-mesh for the density of states): 22 s on 16 vCPUs (AMD EPYC)."]}}